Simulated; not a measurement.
{"step": "CH3NH* → CH3* + NH*", "face": "Mo(111)", "about": "Part of a network of reactions for the thermal atomic layer deposition of Mo on itself. The slab was cut from the crystal at rev-vdW-DF2's lattice (a = 3.149 Å), and is 9.7 Å thick, with its lowest 50% of atoms held. In rev-vdW-DF2 its surface energy is 8% above that of the lowest face that was tried, (110). In rev-vdW-DF2's tests of this slab with Cl, CO and an adatom, a finer k-mesh than the energies' moved an energy of adsorption by up to 0.03 eV (1.5%), a wider cell (where the site was the same) by 0.010 eV (0.6%), and more held layers by 0.06 eV (3.7%), where the percentages are of those energies' mean size.", "method": "Plane-wave PAW DFT in our DFT code. rev-vdW-DF2 made the structures and vibrations, from starts that learned potentials proposed, and r²SCAN+rVV10, optB88-vdW and RPBE are single points on those structures. optB88-vdW is close kin to rev-vdW-DF2, so their agreement shows little, and RPBE has no dispersion, so it binds large fragments too weakly. A star marks what is adsorbed. Each fragment is alone in its cell on a clean face, where a film that grows is crowded and rough. Energies are electronic, with no zero-point energy unless they say so. The slab is Mo84, with its lowest 42 atoms held, in a cell of 1.20 nm² by 27.5 Å, with a dipole correction. Its k-mesh is 2×2 shifted for structures and 3×3 shifted for energies, which are extrapolated from a Gaussian smearing of 0.2 eV. Each energy had a search for lower electronic states. rev-vdW-DF2's also tested for a magnet, and the other methods have spin only where it found one. Wavenumbers are with the slab held still, so by the reduced mass the stretch of a bond to one of its atoms is too low, by up to about half where that atom is much the lighter. Reactants and products are each at their lowest found, and apart, from runs that aren't among those timed here. Atoms count as bonded within 1.22 times the sum of their covalent radii plus 0.1 Å, and hollows of different stacking aren't told apart.", "search": "The learned potential PET-MAD began 18 scans and 40 guesses with the bonds half made, and refined the lowest, which it also tried at 24 other places. Another learned potential climbed from 32 copies of the lowest tops. DFT tried 3 of the lowest paths, and a lower one may exist. Moves between sites and conformers are taken to be faster than the step. One calculator jumped between all these structures, which is the likely cause of any warning on its trajectory's energy.", "known_errors": ["Against 15 barriers of small molecules on Ru, Rh, Ir and NiAl, derived from measurements (three are those of functionals that match molecular beams, one of them RPBE), the mean absolute error was 0.41 eV (46% of the mean size) in rev-vdW-DF2, 0.50 (55%) in r²SCAN+rVV10, 0.35 (39%) in optB88-vdW and 0.16 (18%) in RPBE. On average rev-vdW-DF2 put the 7 from the gas 0.56 eV (77%) too low, the 5 splittings on the surface 0.29 eV (31%) too low and the 3 recombinations 0.28 eV (22%) too high. In rev-vdW-DF2, 29 differences between them of over 0.2 eV (0.87 on average) were 58% off, and 86% had the right sign. So rev-vdW-DF2 missed our pass mark (0.2 eV and 25%, with differences under 50% off and 85% right in sign). RPBE met it. Trends between faces are barely tested. No measured case had a halogen, a precursor or a large ligand, or was on Mo or a silicide.", "A random 162 steps were searched again on PET-MAD alone, about three times as hard and from another seed. In rev-vdW-DF2 its top was over 0.1 eV lower (about 14% of a typical barrier) in 24, and that much higher in 11. Only 10 of the lower ones were converged saddles that lead to the products, and those were at most 0.5 eV lower.", "As a test of the program alone, VASP made r²SCAN+rVV10 single points on the same structures for 1099 steps of smaller fragments without spin. Its barriers differed from our DFT code's by a mean 0.004 eV (0.6% of their mean size), and by at most 0.03."], "outcome": "The top is a saddle that was converged on DFT's forces, with a negative curvature along its mode. DFT relaxations from its two sides gave the structures before and after it. Those could stop at 0.05 eV/Å, so either may be a shelf and no true minimum.", "top_above_the_reactants_eV": {"rev-vdW-DF2": 1.55, "r²SCAN+rVV10": 1.65, "optB88-vdW": 1.56, "RPBE": 1.64, "range": "0.10 eV, 6% of their mean size (0.10 eV without RPBE)"}, "reaction_energy_eV": {"rev-vdW-DF2": -0.58, "r²SCAN+rVV10": -0.66, "optB88-vdW": -0.51, "RPBE": -0.29, "range": "0.37 eV, 73% of their mean size (0.15 eV without RPBE)", "signs": "agree"}, "rates": {"about": "By transition-state theory, at kT/h over the highest in free energy of the top and the two sides, with no tunnelling, diffusion or count of equivalent paths. Where two fragments meet, a constant is per site, and is to be multiplied by both coverages. The adsorbate's atoms vibrate harmonically on a rigid slab, with imaginary modes and those under 50 cm⁻¹ raised to that, which understates the entropy of what is loosely bound.", "°C": [200, 300, 400], "forward": {"rev-vdW-DF2_zero_point_change_to_the_top_eV": -0.16, "rev-vdW-DF2_prefactor_over_the_top_at_300_°C_per_s": "5.0e+12", "log10_rate_constant_per_s": {"rev-vdW-DF2": [-2.2, 0.5, 2.4], "r²SCAN+rVV10": [-3.3, -0.4, 1.6], "optB88-vdW": [-2.4, 0.3, 2.3], "RPBE": [-3.2, -0.3, 1.7], "range": [1.1, 0.9, 0.8], "range_without_RPBE": [1.1, 0.9, 0.8]}}, "backward": {"rev-vdW-DF2_zero_point_change_to_the_top_eV": 0.0, "rev-vdW-DF2_prefactor_over_the_top_at_300_°C_per_s": "1.1e+13", "log10_rate_constant_per_s": {"rev-vdW-DF2": [-9.7, -5.7, -2.9], "r²SCAN+rVV10": [-11.7, -7.3, -4.3], "optB88-vdW": [-9.1, -5.2, -2.5], "RPBE": [-7.6, -3.9, -1.4], "range": [4.1, 3.4, 2.9], "range_without_RPBE": [2.6, 2.1, 1.8]}}}, "in_rev-vdW-DF2": {"apart": {"CH3NH*": "N to 2 Mo", "CH3*": "C to 3 Mo", "NH*": "N to 4 Mo"}, "along_the_path": {"before": {"eV_against_the_top_on_the_structures_mesh": -1.54, "parting_C1–N5_Å": 1.47, "bonded": "N to 2 Mo"}, "top": {"eV_against_the_top_on_the_structures_mesh": 0.0, "parting_C1–N5_Å": 2.02, "bonded": "C to 1 Mo; H to 1 Mo; N to 3 Mo"}, "after": {"eV_against_the_top_on_the_structures_mesh": -1.44, "parting_C1–N5_Å": 3.56, "bonded": "C to 1 Mo; N to 2 Mo"}}, "at_the_top": {"bonds_to_the_slab_Å": {"C1–Mo(s)": [2.23], "H4–Mo(s)": [2.04], "N5–Mo(s)": [2.06, 2.21, 2.57]}, "own_bonds_Å": {"C1–H2": 1.09, "C1–H3": 1.1, "C1–H4": 1.16, "N5–H6": 1.03}, "bader_charge_e": -0.85, "bader_charges_e": {"C1": -0.18, "H2": 0.05, "H3": 0.03, "H4": -0.02, "N5": -1.07, "H6": 0.34}, "work_function_eV": {"clean": 4.27, "with_it": 3.88}, "d_band_centre_of_the_bonded_atoms_when_clean_eV": -0.13, "largest_move_of_a_slab_atom_Å": 0.22, "wavenumbers_cm-1": "504i 100 155 229 264 335 449 663 688 814 963 1155 1273 1428 2270 2964 3066 3319", "structure_Å": "C1 0.00 0.00 2.07; H2 0.83 0.65 2.37; H3 -0.69 -0.23 2.90; H4 0.53 -0.96 1.68; N5 -0.92 1.55 1.16; H6 -1.54 1.65 1.97; Mo(s) -0.82 -0.83 0.17; Mo(s) -1.77 1.46 -0.72; Mo(s) -0.01 3.26 0.08"}}, "run_times": ["a search for a fragment's poses with the learned potential PET-MAD (90 atoms): 175 s on 16 vCPUs (Intel Xeon).", "a search for a step's saddles with the learned potential PET-MAD (90 atoms): 1,449 s on 16 vCPUs (Intel Xeon).", "rev-vdW-DF2 search for a saddle and its ends in our DFT code, with the learned potential PET-MAD choosing the steps, 2 runs (90 atoms): 766 to 4,397 s each on 16 vCPUs (AMD EPYC).", "rev-vdW-DF2 relaxation of a slab in our DFT code (84 atoms): 71 s on 16 vCPUs (Intel Xeon).", "rev-vdW-DF2 single point on a slab in our DFT code, with a search for lower electronic states, 3 runs (84 to 90 atoms): 73 to 595 s each on 16 vCPUs (AMD EPYC, Intel Xeon).", "r²SCAN+rVV10 single point on a slab in our DFT code, with a search for lower electronic states, 2 runs (84 to 90 atoms): 220 to 571 s each on 16 vCPUs (AMD EPYC).", "optB88-vdW single point on a slab in our DFT code, with a search for lower electronic states, 2 runs (84 to 90 atoms): 70 to 98 s each on 16 vCPUs (AMD EPYC).", "RPBE single point on a slab in our DFT code, with a search for lower electronic states, 2 runs (84 to 90 atoms): 80 to 110 s each on 16 vCPUs (AMD EPYC).", "searches for saddles and their ends with a learned potential, and not DFT (90 atoms): 24 s on one shared H100.", "rev-vdW-DF2 force constants of an adsorbate by finite differences in our DFT code (90 atoms): 1,499 s on 16 vCPUs (AMD EPYC)."]}